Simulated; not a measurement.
{"formula": "CrAsS3", "space_group": "Pnma", "property": "a calculation that gave no result", "of": {"calculation": "magnetocrystalline anisotropy", "settings": {"functional": "r2SCAN", "self-consistent": false}}, "method": {"name": "magnetocrystalline anisotropy, for the crystal as relaxed in r²SCAN+rVV10", "program": "dft"}, "notes": ["The remaining notes are on the crystal's structure and ground state.", "Without a U, the gap in r²SCAN+rVV10 of a compound with moments on an open d shell can be several times too narrow.", "r²SCAN+rVV10 can choose the wrong magnetic order, or give one to a crystal that really has none."], "caution": "The crystal's structure or ground state is in some doubt; see the notes after the results.", "structure": {"cell": {"a": 8.727, "b": 3.484, "c": 12.791}, "sites": [["Cr", "4c", 0.1461, 0.25, 0.0436], ["As", "4c", 0.05, 0.25, 0.6484], ["S", "4c", 0.006, 0.25, 0.887], ["S", "4c", 0.1729, 0.25, 0.4882], ["S", "4c", 0.2898, 0.25, 0.2061]], "relaxed_in": "r²SCAN+rVV10", "starting_structure": "a calculated one from the Alexandria database"}, "ground_state": {"method": "r²SCAN+rVV10", "program": "dft", "energy_above_hull_meV_per_atom": 2, "magnetic_order": "antiferromagnetic", "kind_of_order_is_decided_in_this_method": false}, "notes_on_the_results": {"notes": ["The anisotropy is not settled, since the spins' response to spin–orbit coupling comes out unstable. An unstable response may be the method's fault, or the calculated collinear order may be no minimum.", "The remaining notes are on the crystal's structure and ground state.", "Against the structure on which the magnetic orders were first compared, the lowest one's relaxation strains the crystal by up to 2.1% and shifts atoms by up to 0.07 Å."]}, "run_times": {"this_calculation": ["r²SCAN single point with force-theorem magnetic anisotropy, stopped by an error, 3 runs (20 atoms, 32 k-points, spin-polarised): 77 s to 2.0 min each on 16 vCPUs (AMD EPYC), summing to 4.8 min."]}}